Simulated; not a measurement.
{"material": "amorphous SiO₂/largely crystalline HfO₂ with an oxide layer of 75% Tb and 25% Mg", "family": "dipole layers between amorphous silica and largely crystalline hafnia", "design": {"dopant": "Tb", "codopant": "Mg", "share": 25}, "added_cations_1e14_per_cm2": {"Mg": 1.81, "Tb": 5.44}, "method": "Learned potentials made this structure. NEP89 quenched the two films, and PET-MAD relaxed them, and then, with every mass set to 25 u, melted the middle of the stack at 5000 K, held it at 3200 K for 4.5 ps, cooled it to 1400 K in 9 ps and then to 100 K, and relaxed it. r²SCAN in our DFT code at 500 eV (PAW, Γ point, dipole correction) then relaxed it for up to 12 steps, towards 0.12 eV/Å. Atoms tagged 0 stayed where the potentials put them, and those tagged 2 moved as one body. The undoped stacks' and crystalline oxides' values were calculated beforehand in our DFT code, with the same PAW files. A threshold shift is the vacuum step of a blank, which is the same stack with a layer of HfO₂, less this stack's. The learned potential is poor for open 4f shells, so it melted Y in place of Tb, and only the DFT relaxation tells the two apart. There Tb is trivalent, with its 4f electrons held in the core, so their levels are left out of the gap.", "check_against_measurements": "This method missed its check: for six elements, differences between mean shifts were 0.32 V off, where 0.25 was allowed and predicting no change gives 0.44. That supports a large change's direction, and not its size. The other quantities are unchecked. No measured shift was compared for Tb.", "limits": "There is no silicon channel, gate metal or fixed charge, and the layer was put at the interface by hand. The potentials have no explicit long-range electrostatics. PET-MAD's energies favour large dipoles more than r²SCAN's do, so it probably exaggerates differences between layers. The slab's free faces can set its gap. The melt's height is fixed by an assumed volume for each oxide, which the added thickness mostly repeats.", "note": "This is one small glass. Its step scatters from glass to glass by 0.6 to 1.2 V, depending on the layer, so only the mean of many is a prediction. A state's shares are as our DFT code divides it among the atoms, and another division would give other shares.", "caution": "Some of these results are doubtful; see the notes after them.", "zero_of_the_shifts": "The blank only adds HfO₂ to HfO₂, which should shift nothing, yet its vacuum step lies 0.26 ± 0.05 V from that of the stack with no layer, for an unknown cause. So the zero of these shifts is unsure by about that much, and those from the blank were mostly more negative than the measured ones.", "threshold_shift_of_all_cells_V": {"mean": -0.389, "standard_error": 0.071, "cells": 128, "mean_from_the_stack_with_no_layer": -0.124}, "r2SCAN": {"vacuum_step_hafnia_less_silica_eV": -0.407, "slab_gap_eV": 3.645, "highest_filled_state_shares": {"O": 0.95, "Si": 0.0, "Hf": 0.04, "Tb": 0.0, "Mg": 0.0}, "lowest_empty_state_shares": {"O": 0.36, "Si": 0.59, "Hf": 0.0, "Tb": 0.04, "Mg": 0.0}, "threshold_shift_V": -0.327, "largest_force_left_eV_per_angstrom": 1.133, "dopants": {"Mg": {"effective_coordination_number": 4.21, "oxygen_bond_angstrom": 1.996, "share_of_its_oxygens_on_Si": 0.56, "share_of_its_oxygens_on_Hf": 0.67}, "Tb": {"effective_coordination_number": 5.23, "oxygen_bond_angstrom": 2.281, "share_of_its_oxygens_on_Si": 0.62, "share_of_its_oxygens_on_Hf": 0.46}}, "Si_O_Si_bridges": 38, "oxygens_on_one_Si": 18, "O_O_bonds": 1}, "structure_from_the_learned_potentials": {"cell_angstrom": [10.5, 10.5, 29.0], "elements": "O O Si O O O O O O O Si O O O Si Si O O Si Si O O Si Si O O Si O Si Si O Si Si Si Si Si O Si Si O Si O Si O O O O O Si O O O O O O Si O O O O O O O Si O O Si O O O O O O Hf Hf Hf O O O Hf O O O O O Hf O O O Hf Hf Hf O O O Hf O O O O O Hf O O O O O O O Hf O O O O Hf O Hf O O Hf Hf O O O Hf O O O O O Hf O Hf Hf Hf Hf O Hf O O O Hf O Hf Tb O O Tb Mg Tb O O O O Tb Mg Tb O O O Tb O O", "tags": "1010001011010010111101101000001110001111111110101111000010000010000101112211222121112211111212222121121221212212111112122111222222211112111222211111111111111111111", "positions_angstrom": [[8.211, 8.644, 10.035], [10.096, 2.97, 6.099], [1.386, 9.686, 11.434], [10.276, 7.886, 8.222], [8.275, 9.634, 7.579], [0.673, 5.413, 7.341], [8.072, 4.596, 10.46], [6.567, 9.819, 5.434], [1.248, 6.278, 9.754], [1.466, 0.459, 12.453], [7.968, 6.648, 6.448], [3.989, 6.3, 14.053], [10.433, 0.871, 7.644], [6.603, 4.826, 8.44], [3.745, 7.658, 14.948], [10.237, 1.318, 6.089], [6.218, 2.295, 14.838], [9.869, 5.575, 13.069], [7.944, 1.299, 11.672], [2.405, 5.598, 10.67], [8.426, 7.992, 5.592], [3.622, 1.994, 11.164], [8.063, 4.835, 18.25], [3.906, 7.888, 7.998], [3.598, 6.669, 10.972], [9.047, 0.356, 5.465], [1.273, 0.52, 8.475], [5.052, 3.951, 6.619], [8.095, 9.594, 5.966], [8.754, 8.41, 8.531], [2.945, 4.261, 9.94], [4.109, 8.204, 10.906], [3.165, 2.636, 9.781], [2.573, 0.771, 5.935], [4.541, 2.48, 7.069], [5.128, 10.182, 6.099], [3.092, 9.266, 11.611], [0.343, 4.47, 12.422], [7.25, 8.916, 11.346], [7.873, 8.11, 12.594], [6.65, 5.233, 10.043], [5.665, 8.269, 11.432], [7.24, 3.167, 13.929], [1.79, 5.253, 12.126], [4.244, 4.297, 16.212], [2.347, 10.496, 7.37], [7.09, 2.458, 12.426], [4.578, 6.407, 7.849], [9.157, 3.462, 10.044], [10.398, 3.757, 11.029], [2.239, 8.18, 15.01], [8.516, 1.99, 10.279], [7.896, 7.128, 8.017], [5.435, 1.147, 6.781], [3.135, 2.264, 6.273], [9.962, 4.317, 7.061], [9.125, 0.698, 12.534], [4.354, 2.448, 8.676], [2.32, 7.533, 7.759], [6.473, 6.124, 6.091], [8.878, 5.3, 6.338], [1.109, 0.936, 5.254], [4.158, 8.642, 9.371], [0.96, 6.769, 8.235], [9.624, 3.639, 8.508], [4.681, 8.892, 6.984], [5.628, 5.337, 7.242], [1.841, 1.94, 9.096], [3.78, 10.468, 5.175], [0.476, 8.497, 11.894], [6.948, 0.015, 11.344], [1.156, 10.055, 9.797], [5.8, 5.634, 21.814], [7.055, 2.132, 23.396], [8.593, 0.169, 18.148], [6.137, 2.464, 19.697], [8.524, 5.636, 22.001], [5.801, 2.133, 21.813], [5.763, 0.384, 23.77], [3.466, 3.96, 18.419], [5.762, 7.389, 23.77], [9.981, 8.973, 17.953], [7.365, 8.855, 18.523], [7.175, 6.203, 18.342], [0.508, 3.885, 23.762], [9.64, 7.385, 22.289], [4.853, 8.706, 14.328], [5.386, 2.682, 17.908], [7.58, 3.739, 19.318], [0.644, 8.722, 16.114], [5.887, 9.327, 19.748], [7.057, 9.131, 23.396], [1.87, 7.411, 19.909], [3.276, 2.135, 22.01], [5.804, 9.13, 21.812], [9.638, 3.885, 22.288], [0.509, 0.384, 23.763], [9.784, 1.79, 18.06], [8.525, 9.134, 22.002], [4.472, 3.616, 20.17], [4.629, 7.683, 20.199], [4.388, 7.387, 22.3], [9.854, 7.384, 20.159], [8.205, 7.383, 23.818], [2.95, 3.885, 23.822], [1.777, 3.642, 19.533], [5.762, 3.887, 23.771], [1.748, 0.44, 19.517], [8.203, 3.885, 23.814], [1.8, 9.134, 23.395], [9.967, 3.874, 20.258], [0.508, 7.384, 23.763], [2.944, 2.12, 17.56], [7.657, 0.088, 16.47], [4.658, 2.217, 16.017], [4.397, 0.277, 16.355], [0.409, 2.102, 19.636], [0.551, 5.629, 21.806], [9.6, 5.481, 18.188], [1.802, 5.632, 23.394], [7.057, 5.635, 23.395], [7.081, 0.681, 19.464], [4.709, 9.112, 18.16], [2.12, 8.997, 17.849], [9.638, 0.386, 22.29], [3.273, 9.137, 22.01], [2.949, 0.385, 23.825], [3.274, 5.636, 22.008], [0.548, 2.133, 21.808], [8.204, 0.383, 23.817], [4.389, 0.386, 22.301], [9.806, 0.224, 20.179], [5.828, 5.646, 16.732], [0.729, 9.085, 19.648], [3.469, 7.291, 18.567], [4.39, 3.887, 22.298], [4.698, 5.649, 18.4], [3.336, 0.24, 18.226], [2.19, 5.656, 18.218], [0.55, 9.13, 21.808], [8.521, 2.134, 22.001], [1.802, 2.134, 23.394], [2.948, 7.385, 23.823], [0.676, 5.506, 19.636], [9.498, 5.185, 15.341], [4.233, 7.249, 16.481], [3.336, 2.301, 14.44], [6.052, 9.194, 16.297], [9.794, 7.604, 13.12], [3.552, 0.84, 12.893], [9.897, 7.501, 15.153], [7.632, 4.462, 16.704], [0.983, 4.832, 15.706], [8.794, 3.08, 14.409], [6.173, 6.754, 13.456], [8.677, 7.45, 18.603], [10.372, 1.467, 14.022], [0.888, 3.328, 13.408], [6.785, 4.732, 13.875], [6.691, 7.051, 15.561], [2.623, 4.466, 14.538], [0.345, 10.447, 15.451], [4.532, 0.441, 19.995]]}, "structure_after_r2SCAN": {"cell_angstrom": [10.5, 10.5, 29.0], "elements": "O O Si O O O O O O O Si O O O Si Si O O Si Si O O Si Si O O Si O Si Si O Si Si Si Si Si O Si Si O Si O Si O O O O O Si O O O O O O Si O O O O O O O Si O O Si O O O O O O Hf Hf Hf O O O Hf O O O O O Hf O O O Hf Hf Hf O O O Hf O O O O O Hf O O O O O O O Hf O O O O Hf O Hf O O Hf Hf O O O Hf O O O O O Hf O Hf Hf Hf Hf O Hf O O O Hf O Hf Tb O O Tb Mg Tb O O O O Tb Mg Tb O O O Tb O O", "tags": "1010001011010010111101101000001110001111111110101111000010000010000101112211222121112211111212222121121221212212111112122111222222211112111222211111111111111111111", "positions_angstrom": [[8.205, 8.674, 10.019], [10.096, 2.97, 6.099], [1.34, 9.666, 11.383], [10.276, 7.886, 8.222], [8.275, 9.634, 7.579], [0.673, 5.413, 7.341], [8.137, 4.611, 10.423], [6.567, 9.819, 5.434], [1.221, 6.216, 9.741], [1.476, 0.463, 12.376], [7.968, 6.648, 6.448], [4.034, 6.337, 13.654], [10.433, 0.871, 7.644], [6.603, 4.826, 8.44], [3.77, 7.712, 14.522], [10.237, 1.318, 6.089], [6.197, 2.064, 14.492], [9.663, 5.66, 12.918], [7.887, 1.306, 11.527], [2.387, 5.545, 10.634], [8.426, 7.992, 5.592], [3.688, 1.813, 11.123], [7.978, 4.768, 17.894], [3.906, 7.888, 7.998], [3.591, 6.614, 10.876], [9.047, 0.356, 5.465], [1.273, 0.52, 8.475], [5.052, 3.951, 6.619], [8.095, 9.594, 5.966], [8.754, 8.41, 8.531], [2.943, 4.164, 10.05], [4.063, 8.164, 10.852], [3.191, 2.546, 9.803], [2.573, 0.771, 5.935], [4.541, 2.48, 7.069], [5.128, 10.182, 6.099], [3.011, 9.161, 11.585], [0.214, 4.576, 12.418], [7.189, 8.965, 11.265], [7.807, 8.2, 12.538], [6.738, 5.296, 10.007], [5.647, 8.24, 11.284], [7.177, 3.112, 13.736], [1.701, 5.253, 12.094], [4.294, 4.262, 15.842], [2.347, 10.496, 7.37], [7.098, 2.559, 12.183], [4.578, 6.407, 7.849], [9.167, 3.415, 10.029], [10.34, 3.602, 11.168], [2.246, 8.168, 14.594], [8.504, 1.945, 10.137], [7.896, 7.128, 8.017], [5.435, 1.147, 6.781], [3.135, 2.264, 6.273], [9.962, 4.317, 7.061], [9.043, 0.702, 12.424], [4.354, 2.448, 8.676], [2.32, 7.533, 7.759], [6.473, 6.124, 6.091], [8.878, 5.3, 6.338], [1.109, 0.936, 5.254], [4.088, 8.683, 9.353], [0.96, 6.769, 8.235], [9.624, 3.639, 8.508], [4.681, 8.892, 6.984], [5.628, 5.337, 7.242], [1.833, 1.923, 9.129], [3.78, 10.468, 5.175], [0.391, 8.518, 11.851], [6.842, 0.05, 11.258], [1.128, 10.028, 9.766], [5.806, 5.565, 21.364], [7.061, 2.063, 22.946], [8.679, 0.143, 17.717], [6.137, 2.339, 19.318], [8.529, 5.567, 21.551], [5.807, 2.064, 21.364], [5.769, 0.314, 23.32], [3.526, 3.855, 18.026], [5.767, 7.32, 23.32], [10.026, 8.935, 17.58], [7.384, 8.82, 18.026], [7.099, 6.144, 17.961], [0.514, 3.816, 23.312], [9.645, 7.316, 21.839], [4.823, 8.798, 13.911], [5.323, 2.558, 17.529], [7.532, 3.671, 18.954], [0.722, 8.692, 15.811], [5.935, 9.298, 19.311], [7.063, 9.062, 22.946], [1.89, 7.157, 19.263], [3.281, 2.066, 21.56], [5.81, 9.061, 21.362], [9.644, 3.816, 21.838], [0.515, 0.315, 23.313], [9.88, 1.773, 17.601], [8.531, 9.065, 21.552], [4.484, 3.538, 19.725], [4.627, 7.689, 19.703], [4.393, 7.318, 21.85], [9.871, 7.296, 19.675], [8.211, 7.314, 23.369], [2.956, 3.816, 23.372], [1.792, 3.745, 19.028], [5.768, 3.818, 23.321], [1.806, 0.371, 19.118], [8.208, 3.816, 23.364], [1.806, 9.064, 22.946], [9.963, 3.793, 19.773], [0.514, 7.315, 23.313], [2.884, 2.074, 17.126], [7.786, 0.075, 16.01], [4.628, 2.17, 15.643], [4.32, 0.236, 15.84], [0.479, 2.06, 19.202], [0.557, 5.56, 21.356], [9.524, 5.394, 17.704], [1.807, 5.563, 22.944], [7.063, 5.566, 22.945], [7.141, 0.618, 19.003], [4.752, 9.126, 17.692], [2.158, 8.981, 17.441], [9.644, 0.316, 21.84], [3.279, 9.068, 21.56], [2.955, 0.316, 23.375], [3.28, 5.567, 21.558], [0.554, 2.064, 21.358], [8.21, 0.314, 23.367], [4.395, 0.316, 21.851], [9.86, 0.166, 19.697], [5.844, 5.642, 16.301], [0.753, 9.011, 19.253], [3.535, 7.357, 18.076], [4.396, 3.818, 21.849], [4.534, 5.622, 17.941], [3.359, 0.226, 17.822], [1.831, 5.63, 17.206], [0.556, 9.061, 21.358], [8.527, 2.065, 21.552], [1.808, 2.065, 22.944], [2.953, 7.316, 23.373], [0.559, 5.456, 19.212], [9.588, 5.084, 15.242], [4.256, 7.246, 16.032], [3.28, 2.401, 14.098], [6.138, 9.234, 15.849], [9.68, 7.665, 13.036], [3.635, 0.622, 12.865], [9.958, 7.349, 15.04], [7.581, 4.383, 16.345], [1.341, 4.984, 16.013], [8.726, 3.09, 14.22], [6.226, 6.636, 13.09], [8.664, 7.405, 18.11], [10.387, 1.477, 13.832], [0.694, 3.737, 13.729], [6.566, 4.622, 13.815], [6.71, 7.058, 15.186], [2.758, 4.544, 14.274], [0.379, 10.419, 15.181], [4.59, 0.414, 19.541]]}, "notes_on_the_results": {"known_limit": "Where our DFT code holds a lanthanide's 4f shell in the core, it uses pslibrary's PAW files with an added f projector. That projector was set by agreement with VASP, so a repeat in VASP isn't wholly independent. "}, "run_times": ["melt and quench of 2 cells with the learned potential PET-MAD, 64 runs (163 atoms): 2,876 to 5,284 s each on 4 vCPUs (AMD EPYC, Intel Xeon).", "r²SCAN relaxation in our DFT code, 128 runs (163 atoms): 132 to 1,214 s each on 16 vCPUs (AMD EPYC, Intel Xeon).", "HSE06 single point in our DFT code, 4 runs (163 atoms): 536 to 1,090 s each on 16 vCPUs (AMD EPYC, Intel Xeon)."]}